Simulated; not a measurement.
{"subject": "Segregation of Cu in place of Sc to the coincidence interface of Al3Sc(111) with N-terminated WC-type TaN(0001)", "series": ["Guests in place of Sc at the coincidence interface of Al3Sc(111) with N-terminated WC-type TaN(0001), in which the guest changes", "Cu in place of Sc at the interfaces of Al3Sc (L12), in which the other material or the faces that meet changes"], "method": "Plane-wave PAW r²SCAN, at a cutoff of 510 eV, with no spin–orbit coupling, zero-point energy or entropy. The periodic cell has 156 sites and one guest for every 0.87 nm² of the interface, 10.0 Å from its images. Its size is fixed, and its second interface, whose atoms are held, is 13.1 Å away across the Al3Sc. The learned potential PET-MAD proposed forms at the interface from 24 starts. r²SCAN relaxed 3 of those forms, mostly the likeliest to be lowest. The perfect crystal, in a cell of 108 sites, was searched likewise. Throughout, the perfect crystal included, the guest replaces one Sc atom. It may prefer another sort of site, which isn't compared here. A guest beside a vacancy wasn't tried, and a large one may lie lower there. Nor was it tried on the sites of the TaN or inside that, where it may lie lower. Relaxations ran to 0.015 eV/Å, looser than the program's default, on 4 k-points with a Gaussian smearing of 0.25 eV. Each energy is a single point on 28 k-points, at a smearing of 0.15 eV, with a search for lower electronic states, extrapolated to no smearing. In those the program solves a few k-points and interpolates to the rest, which isn't its default, and the search's trials take a coarser mesh. The other cells' meshes are about as dense. The other methods are such single points on r²SCAN's lowest structures, scaled to their own volume of Al3Sc: PBEsol (480 eV, lengths × 0.9961) and RPBE (480 eV, lengths × 1.0128). Neighbours are an element's atoms up to 1.25 times as far as its nearest. A segregation energy is a form's energy less that of the guest's lowest form in the perfect crystal, so a negative one means that the interface binds it. Whether the guest would dissolve or precipitate isn't tested.", "known_errors": "In our tests on 6 cases at interfaces, twice the area moved the lowest segregation energy by 0.04 eV on average (8% of the mean size, and at most 0.11 eV), and the change in the work of separation by 0.07 eV on average (8% of the mean size, and at most 0.18 eV). Harder searches on other potentials found a form over 0.05 eV lower, in the bulk or at the interface, in none of 20 random cases, and on the faces in 4 of 20. None of those tests had a compound wire or SiO2. ", "lab_check": "Too few measurements could be compared to pass or fail our segregation energies at interfaces. Against the only one, a loosely measured enthalpy at Al's interface with Al₂O₃, r²SCAN bound the guest too weakly, by 57% of the measured size.", "clean_interface": {"method": "r²SCAN", "surface_cells_of_wire_and_partner": [1, 4], "angle_between_their_shortest_lattice_vectors_deg": 0.0, "wire_strain_percent": 0, "partner_principal_strains_percent": [-1.6, -1.6], "wire_thickness_A": 13.1, "partner_thickness_A": 9.9, "wire_atoms_in_a_full_layer": 12, "wire_atoms_added_at_the_interface": 0, "wires_outer_layers": [{"atoms": 12, "spacing_from_the_partners_first_layer_A": 1.2}], "pairs_across_the_interface": {"Al-N": {"shortest_A": 2.01, "within_2.3_A": {"pairs_per_nm2": 31.1, "mean_A": 2.02}}, "Al-Ta": {"shortest_A": 3.06, "within_3.49_A": {"pairs_per_nm2": 31.1, "mean_A": 3.08}}, "Sc-N": {"shortest_A": 2.17, "within_2.89_A": {"pairs_per_nm2": 10.4, "mean_A": 2.17}}, "Sc-Ta": {"shortest_A": 3.2, "within_4.08_A": {"pairs_per_nm2": 10.4, "mean_A": 3.2}}}, "work_of_separation_J_m2": 5.52, "work_of_parting_one_layer_within_the_wire_J_m2": 2.63, "found_by": "learned potentials' searches over translations and the number of the wire's formula units, with the lowest forms relaxed in r²SCAN. The orientation and termination were chosen, and the interface was kept sharp."}, "in_the_perfect_crystal": [{"form": "in place of Sc", "r²SCAN": {"site_without_the_guest": {"neighbours": "12 Al at a mean 2.89 Å", "Voronoi_volume_A3": 17.1}, "guest_off_that_site_A": 0.47, "guest_to_neighbours_A": {"Al": [2.56, 2.56, 2.56, 2.57, 2.83, 2.83, 2.85, 2.86, 3.15, 3.15, 3.16, 3.18]}, "guest_Voronoi_volume_A3": 15.9, "largest_move_of_the_host_A": 0.09, "guest_Bader_charge_e": -0.91}}], "at_the_interface": [{"form": "in place of Sc, 0.7 Å from the plane (the tightest site)", "such_places_per_nm2": 3.46, "r²SCAN": {"site_without_the_guest": {"neighbours": "3 N at a mean 2.17 Å and 9 Al at a mean 2.86 Å", "Voronoi_volume_A3": 13.4}, "guest_off_that_site_A": 0.51, "guest_to_neighbours_A": {"Al": [2.43, 2.43, 2.43, 2.89, 2.89, 2.89, 2.89, 2.89, 2.9], "N": [2.53, 2.53, 2.53]}, "guest_Voronoi_volume_A3": 13.5, "largest_move_of_the_host_A": 0.09, "guest_Bader_charge_e": -1.08, "segregation_energy_eV": -0.56}}, {"form": "in place of Sc, 3.0 Å from the plane (the roomiest site)", "such_places_per_nm2": 3.46, "r²SCAN": {"site_without_the_guest": {"neighbours": "12 Al at a mean 2.90 Å and 6 N at a mean 4.41 Å", "Voronoi_volume_A3": 17.2}, "guest_off_that_site_A": 0.47, "guest_to_neighbours_A": {"Al": [2.55, 2.57, 2.57, 2.82, 2.83, 2.83, 2.85, 2.86, 2.86, 3.18, 3.18], "N": [3.5, 3.51, 3.52]}, "guest_Voronoi_volume_A3": 16.0, "largest_move_of_the_host_A": 0.11, "guest_Bader_charge_e": -1.07, "segregation_energy_eV": -0.42}}], "lowest_form": {"segregation_energy_eV": {"r²SCAN": -0.56, "PBEsol": -0.32, "RPBE": -0.37}, "agreement": "The methods agree on the sign. In r²SCAN, PBEsol and RPBE the interface binds the guest. They span 0.24 eV, or 43% of the largest."}, "cohesion": {"method": "The cell is parted between its two materials by 13 Å of vacuum, with a dipole correction, and relaxed. The change in the work of separation is the guest's energy on the faces less that in its lowest form at the interface (Rice and Wang's measure), so a positive one strengthens it and a negative one embrittles it. This is ideal brittle parting, with no plasticity, and it matters only as far as the guest gathers there. r²SCAN relaxed 4 of the potential's forms on the faces. The two materials stay joined at the cell's second interface.", "lab_check": "This sort missed its lab check, of the sign of a guest's effect on adhesion. With the guest in the lowest form that counted on either face, r²SCAN (in some cases r²SCAN+rVV10) had the right sign in 12 of 13 cases where it lowers a measured adhesion, and in 6 of 11 where it raises one (3 of 11 before we found values on oxides' faces unsound, and stopped counting them). With the guest kept on the wire's face those were 9 of 13 and 9 of 11. Most of the measurements are loose, and a bare face can be far more reactive than a real one.", "doubts": ["Some of these results are doubtful; see the notes after them."], "with_the_guest_on_the_face_of_the_wire": {"form": "in place of Sc, 0.4 Å beneath the outermost plane of the face of Al3Sc, though open to the vacuum", "r²SCAN": {"site_without_the_guest": {"neighbours": "9 Al at a mean 2.88 Å"}, "guest_off_that_site_A": 0.41, "guest_to_neighbours_A": {"Al": [2.56, 2.56, 2.61, 2.61, 2.81, 2.87, 2.88]}, "largest_move_of_the_host_A": 0.12, "guest_Bader_charge_e": -0.96, "change_in_work_function_eV": -0.05, "segregation_energy_eV": -0.56}, "change_in_work_of_separation_eV_per_guest": {"r²SCAN": 0.0, "PBEsol": -0.2, "RPBE": 0.01}}, "with_the_guest_on_the_face_of_the_other_material": {"form": "1.1 Å beyond the outermost plane of the face of TaN, with one Sc site left empty on the other face", "r²SCAN": {"site_without_the_guest": {"neighbours": "9 Al at a mean 2.88 Å"}, "guest_to_neighbours_A": {"N": [1.96, 1.97, 1.97]}, "largest_move_of_the_host_A": 0.14, "guest_Bader_charge_e": 0.88, "change_in_work_function_eV": -0.92}}, "notes_on_the_results": {"doubts": ["The clean Al3Sc parts more easily within itself, so this isn't where the joint would break, and its own atoms may also gain by staying on the other face.", "So its faces are metastable, and the value of a guest that disturbs them is unsure by up to about 1.4 eV."]}}, "structure": {"about": "The lowest form at the interface, relaxed in r²SCAN, in Å, from the guest outwards. The interface is normal to z.", "cell": [[8.669, 5.005, 0.0], [-8.669, 5.005, 0.0], [-2.89, 1.668, 22.965]], "atoms": "Cu 0.00 0.00 0.00; Al 0.00 1.70 -1.74; Al -1.47 -0.85 -1.74; Al 1.47 -0.85 -1.74; N -1.47 0.85 1.88; N 1.47 0.85 1.88; N 0.00 -1.70 1.88; Al -1.46 2.39 0.70; Al 1.47 2.39 0.70; Al -2.81 0.07 0.70; Al 2.81 0.07 0.70; Al -1.34 -2.47 0.70; Al 1.34 -2.47 0.70; Ta 0.00 1.65 3.24; Ta -1.43 -0.83 3.24; Ta 1.43 -0.83 3.24; N -2.87 -1.66 1.72; N 0.00 3.32 1.72; N 2.88 -1.66 1.72; Sc -2.90 1.67 -1.74; Sc 2.91 1.67 -1.74; Sc 0.00 -3.36 -1.74; Al 1.44 0.83 -4.10; Al -1.44 0.83 -4.10; Al 0.00 -1.67 -4.10; Ta -2.90 1.67 3.27; Ta 2.90 1.67 3.27; Ta 0.00 -3.35 3.27; Al 1.42 4.15 -1.72; Al -4.30 -0.85 -1.72; Al 4.31 -0.85 -1.73; Al -2.88 -3.31 -1.73; Al 2.88 -3.31 -1.73; N -4.30 0.85 1.85; N -2.89 3.30 1.85; N 2.89 3.30 1.85; N 4.30 0.85 1.85; N -1.41 -4.16 1.85; N -1.44 0.83 4.70; N 1.44 0.83 4.70; N 0.00 -1.67 4.70; Al -4.28 2.47 0.68; Al 4.29 2.47 0.68; Sc 0.00 3.34 -4.09; Sc -2.89 -1.67 -4.09; Sc 2.89 -1.67 -4.09; Ta -1.45 4.16 3.24; Ta 1.45 4.16 3.24; Ta -4.33 -0.83 3.24; Ta 4.33 -0.83 3.24; Ta -2.88 -3.34 3.24; N 0.00 3.33 4.70; N -2.89 -1.67 4.70; N 2.89 -1.67 4.70; Sc -5.78 0.00 0.55; Sc 5.78 0.00 0.55; Al 2.89 3.33 -4.12; Al -4.33 0.83 -4.12; Al 4.33 0.83 -4.12; Al -1.44 -4.17 -4.12; Al 1.44 -4.17 -4.12; Ta 0.00 1.67 6.14; Ta -1.45 -0.84 6.14; Ta 1.45 -0.84 6.14; N -2.89 3.34 4.71; N -4.34 0.83 4.71; N 4.34 0.83 4.71; Sc 0.00 0.00 -6.46; Ta -5.78 1.67 3.24; Ta -2.89 1.67 6.15; Ta 2.89 1.67 6.15; Ta 0.00 -3.34 6.15; Al 2.89 0.00 -6.48; Al 1.45 2.50 -6.48; Al -2.89 0.00 -6.48; Al -1.45 2.50 -6.49; Al -1.44 -2.51 -6.49; Al 1.44 -2.51 -6.49; Al 5.78 -1.68 -4.12; Al 7.25 -0.86 -1.72; N -7.25 0.85 1.85; Ta -1.44 4.17 6.15; Ta 1.44 4.17 6.15; Ta -4.33 -0.84 6.15; Ta 4.33 -0.84 6.15; N -5.78 -1.66 4.71; N -1.44 0.83 7.60; N 1.44 0.83 7.60; N 0.00 -1.67 7.60; Al 4.33 2.49 -6.49; Al 0.00 -5.00 -6.49; Al 4.35 -2.51 -6.49; N 0.00 3.33 7.59; N -2.89 -1.67 7.59; N 2.89 -1.67 7.59; Ta -5.78 1.67 6.15; Ta 5.78 1.67 6.15; N -7.22 0.83 4.71; N 7.22 0.83 4.71; Sc -5.78 0.00 -6.48; Sc 5.78 0.00 -6.48; Al -8.67 0.06 0.68; N -2.89 3.34 7.60; N -4.34 0.83 7.60; N 4.34 0.83 7.60; Al -1.42 -0.82 -8.82; Al 0.00 1.64 -8.82; Al 1.42 -0.82 -8.82; Ta 0.00 1.66 9.05; Ta 1.44 -0.83 9.05; Ta -1.44 -0.83 9.05; Sc 2.89 1.66 -8.93; Sc -2.89 1.66 -8.93; Sc 0.00 -3.34 -8.94; Ta -2.89 1.67 9.04; Ta 2.89 1.67 9.04; Ta 0.00 -3.34 9.04; N -5.78 -1.67 7.60; Al 4.35 -0.83 -8.82; Al -4.36 -0.82 -8.82; Al 2.89 -3.37 -8.82; Ta -1.45 4.17 9.05; Ta -4.34 -0.83 9.05; Ta 4.34 -0.83 9.05; N -7.22 0.83 7.60; N 7.22 0.83 7.60; N -1.49 0.86 10.48; N 1.49 0.86 10.48; N 0.00 -1.72 10.48; Al 5.78 1.64 -8.82; Ta -5.78 1.66 9.05; Ta 5.78 1.66 9.05; N 0.00 3.33 10.41; N -2.89 -1.67 10.41; N 2.89 -1.67 10.41; N -2.89 3.28 10.48; N 2.89 3.28 10.48; N -4.29 0.86 10.48; N 4.29 0.86 10.48; N -1.40 -4.15 10.48; Al -7.20 -0.82 -8.82; Al 7.20 -0.82 -8.82; Al 1.47 0.85 -11.34; Al -1.47 0.85 -11.34; Al 0.00 -1.70 -11.34; Sc 0.00 3.33 -11.10; Sc 2.89 -1.67 -11.10; Sc -2.89 -1.67 -11.10; Ta -7.22 -0.83 9.05; Al 2.89 3.30 -11.34; Al 4.31 0.85 -11.34; Al -4.31 0.85 -11.34; Al 1.42 -4.16 -11.34; Al -1.42 -4.16 -11.34; N -7.27 0.86 10.48; Al 5.78 -1.70 -11.34"}, "run_times": ["relaxations with the learned potential PET-MAD, which propose the guest's sites, 3 runs (108 to 156 atoms): 96 to 149 s each on 16 vCPUs (AMD EPYC, Intel Xeon).", "r²SCAN relaxation, 14 runs (108 to 156 atoms): 79 to 1,655 s each on 8 vCPUs (AMD EPYC, Intel Xeon).", "r²SCAN single point, with a search for lower electronic states, in the DFT code, 2 runs (108 atoms): 353 to 355 s each on 8 vCPUs (AMD EPYC, Intel Xeon).", "PBEsol stresses of the perfect crystal, for its lattice, in the DFT code (4 atoms): 5 s on 16 vCPUs (AMD EPYC).", "PBEsol single point, with a search for lower electronic states, in the DFT code, 2 runs (108 atoms): 137 to 424 s each on 8 vCPUs (AMD EPYC, Intel Xeon).", "RPBE stresses of the perfect crystal, for its lattice, in the DFT code (4 atoms): 5 s on 16 vCPUs (AMD EPYC).", "RPBE single point, with a search for lower electronic states, in the DFT code, 2 runs (108 atoms): 140 to 166 s each on 8 vCPUs (AMD EPYC, Intel Xeon).", "r²SCAN single point, with a search for lower electronic states, in the DFT code, 3 runs (156 atoms): 1,086 to 1,909 s each on 16 vCPUs (AMD EPYC, AMD EPYC 9755, Intel Xeon).", "PBEsol single point, with a search for lower electronic states, in the DFT code (156 atoms): 601 s on 16 vCPUs (Intel Xeon).", "PBEsol single point, with a search for lower electronic states, in the DFT code, 2 runs (156 atoms): 28 to 46 s each on one H200.", "RPBE single point, with a search for lower electronic states, in the DFT code (156 atoms): 1,120 s on 16 vCPUs (Intel Xeon).", "RPBE single point, with a search for lower electronic states, in the DFT code, 2 runs (156 atoms): 23 to 92 s each on one H200.", "r²SCAN single point, with a search for lower electronic states, in the DFT code (156 atoms): 187 s on one H200.", "r²SCAN single point, with a search for lower electronic states, in the DFT code, 3 runs (156 atoms): 219 to 269 s each on one H100.", "PBEsol single point, with a search for lower electronic states, in the DFT code, 2 runs (156 atoms): 49 to 51 s each on one H100.", "RPBE single point, with a search for lower electronic states, in the DFT code, 2 runs (156 atoms): 85 to 120 s each on one H100."]}